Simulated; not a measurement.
{"formula": "C5H8N12O5", "space_group": "P-1", "property": "electric field gradients and quadrupole couplings", "method": {"name": "r²SCAN+rVV10", "program": "dft", "known_error": "In our tests on 74 crystals, 83 quadrupole couplings of various elements lay typically 10% from the measured ones, and within 25% four times in five, though small ones can be far off."}, "notes": ["The gradients are for atoms at rest. Vzz is the tensor's principal value of largest size. A coupling is the size of eQVzz/h, for the isotope's tabulated quadrupole moment Q (Stone, IAEA, INDC(NDS)-0833, 2021). A site's number counts its element's sites in the structure's order.", "Our tests had no ²H, and no ¹⁴N in a molecule. Where water or a CH₃, NH₃ or NH₄ group turns, a measured coupling is an average, and can be far smaller.", "The remaining notes are on the crystal's structure and ground state.", "In a crystal of molecules, the gap in r²SCAN+rVV10 was typically 35 to 45% narrower than by G₀W₀ in our tests."], "caution": "Some of these results are doubtful; see the notes after them.", "values": {"sites": {"C1": {"Vzz_1e21_V_per_m2": -2.37, "asymmetry": 0.02}, "C2": {"Vzz_1e21_V_per_m2": 1.51, "asymmetry": 0.7}, "C3": {"Vzz_1e21_V_per_m2": -1.24, "asymmetry": 0.95}, "C4": {"Vzz_1e21_V_per_m2": 0.6, "asymmetry": 0.4}, "C5": {"Vzz_1e21_V_per_m2": 1.9, "asymmetry": 0.46}, "H1": {"Vzz_1e21_V_per_m2": 2.39, "asymmetry": 0.01, "isotope": "2H", "quadrupole_coupling_size_MHz": 0.165, "highest_NQR_line_MHz": 0.125}, "H2": {"Vzz_1e21_V_per_m2": 2.85, "asymmetry": 0.02, "isotope": "2H", "quadrupole_coupling_size_MHz": 0.197, "highest_NQR_line_MHz": 0.149}, "H3": {"Vzz_1e21_V_per_m2": 2.85, "asymmetry": 0.01, "isotope": "2H", "quadrupole_coupling_size_MHz": 0.197, "highest_NQR_line_MHz": 0.149}, "H4": {"Vzz_1e21_V_per_m2": 2.67, "asymmetry": 0.01, "isotope": "2H", "quadrupole_coupling_size_MHz": 0.185, "highest_NQR_line_MHz": 0.139}, "H5": {"Vzz_1e21_V_per_m2": 2.6, "asymmetry": 0.0, "isotope": "2H", "quadrupole_coupling_size_MHz": 0.18, "highest_NQR_line_MHz": 0.135}, "H6": {"Vzz_1e21_V_per_m2": 3.01, "asymmetry": 0.01, "isotope": "2H", "quadrupole_coupling_size_MHz": 0.208, "highest_NQR_line_MHz": 0.156}, "H7": {"Vzz_1e21_V_per_m2": 3.07, "asymmetry": 0.01, "isotope": "2H", "quadrupole_coupling_size_MHz": 0.212, "highest_NQR_line_MHz": 0.16}, "H8": {"Vzz_1e21_V_per_m2": 2.76, "asymmetry": 0.01, "isotope": "2H", "quadrupole_coupling_size_MHz": 0.191, "highest_NQR_line_MHz": 0.143}, "O1": {"Vzz_1e21_V_per_m2": 17.7, "asymmetry": 0.36, "isotope": "17O", "quadrupole_coupling_size_MHz": 11.0, "highest_NQR_line_MHz": 3.21}, "O2": {"Vzz_1e21_V_per_m2": -21.7, "asymmetry": 0.88, "isotope": "17O", "quadrupole_coupling_size_MHz": 13.4, "highest_NQR_line_MHz": 3.62}, "O3": {"Vzz_1e21_V_per_m2": 19.7, "asymmetry": 0.72, "isotope": "17O", "quadrupole_coupling_size_MHz": 12.2, "highest_NQR_line_MHz": 3.38}, "O4": {"Vzz_1e21_V_per_m2": 21.4, "asymmetry": 0.89, "isotope": "17O", "quadrupole_coupling_size_MHz": 13.2, "highest_NQR_line_MHz": 3.56}, "O5": {"Vzz_1e21_V_per_m2": 21.7, "asymmetry": 0.41, "isotope": "17O", "quadrupole_coupling_size_MHz": 13.4, "highest_NQR_line_MHz": 3.9}, "N1": {"Vzz_1e21_V_per_m2": -6.63, "asymmetry": 0.64, "Vzz_axis": "at 49° to its shortest bond (to C)", "isotope": "14N", "quadrupole_coupling_size_MHz": 3.27, "highest_NQR_line_MHz": 2.98}, "N2": {"Vzz_1e21_V_per_m2": 9.92, "asymmetry": 0.16, "Vzz_axis": "at 20° to its shortest bond (to N)", "isotope": "14N", "quadrupole_coupling_size_MHz": 4.9, "highest_NQR_line_MHz": 3.87}, "N3": {"Vzz_1e21_V_per_m2": -9.95, "asymmetry": 0.99, "isotope": "14N", "quadrupole_coupling_size_MHz": 4.92, "highest_NQR_line_MHz": 4.9}, "N4": {"Vzz_1e21_V_per_m2": -8.14, "asymmetry": 0.61, "Vzz_axis": "at 53° to its shortest bond (to N)", "isotope": "14N", "quadrupole_coupling_size_MHz": 4.02, "highest_NQR_line_MHz": 3.63}, "N5": {"Vzz_1e21_V_per_m2": 11.5, "asymmetry": 0.71, "Vzz_axis": "at 64° to its shortest bond (to C)", "isotope": "14N", "quadrupole_coupling_size_MHz": 5.69, "highest_NQR_line_MHz": 5.27}, "N6": {"Vzz_1e21_V_per_m2": -0.57, "asymmetry": 0.54, "Vzz_axis": "at 84° to the line to its nearest atom, an H", "isotope": "14N", "quadrupole_coupling_size_MHz": 0.28, "highest_NQR_line_MHz": 0.247}, "N7": {"Vzz_1e21_V_per_m2": 0.41, "asymmetry": 0.77, "Vzz_axis": "towards a neighbouring H", "isotope": "14N", "quadrupole_coupling_size_MHz": 0.204, "highest_NQR_line_MHz": 0.192}, "N8": {"Vzz_1e21_V_per_m2": -8.43, "asymmetry": 0.55, "Vzz_axis": "at 54° to its shortest bond (to N)", "isotope": "14N", "quadrupole_coupling_size_MHz": 4.16, "highest_NQR_line_MHz": 3.7}, "N9": {"Vzz_1e21_V_per_m2": -8.03, "asymmetry": 0.49, "Vzz_axis": "at 63° to its shortest bond (to N)", "isotope": "14N", "quadrupole_coupling_size_MHz": 3.97, "highest_NQR_line_MHz": 3.46}, "N10": {"Vzz_1e21_V_per_m2": -0.75, "asymmetry": 0.92, "Vzz_axis": "at 89° to its shortest bond (to O)", "isotope": "14N", "quadrupole_coupling_size_MHz": 0.37, "highest_NQR_line_MHz": 0.362}, "N11": {"Vzz_1e21_V_per_m2": -8.33, "asymmetry": 0.45, "Vzz_axis": "at 63° to its shortest bond (to N)", "isotope": "14N", "quadrupole_coupling_size_MHz": 4.12, "highest_NQR_line_MHz": 3.56}, "N12": {"Vzz_1e21_V_per_m2": 5.89, "asymmetry": 0.9, "Vzz_axis": "at 55° to its shortest bond (to O)", "isotope": "14N", "quadrupole_coupling_size_MHz": 2.91, "highest_NQR_line_MHz": 2.84}}}, "structure": {"cell": {"a": 6.99, "b": 7.415, "c": 12.469, "alpha": 76.47, "beta": 72.37, "gamma": 66.78}, "sites": [["C", "2i", 0.037, 0.4346, 0.3536], ["C", "2i", 0.1625, 0.6292, 0.7154], ["C", "2i", 0.2574, 0.7462, 0.7464], ["C", "2i", 0.4301, 0.4854, 0.1502], ["C", "2i", 0.4296, 0.695, 0.8], ["H", "2i", 0.054, 0.2555, 0.9795], ["H", "2i", 0.1626, 0.976, 0.3772], ["H", "2i", 0.1989, 0.7293, 0.3971], ["H", "2i", 0.2171, 0.2926, 0.0462], ["H", "2i", 0.2444, 0.0613, 0.0316], ["H", "2i", 0.314, 0.221, 0.919], ["H", "2i", 0.3611, 0.8183, 0.2927], ["H", "2i", 0.3732, 0.8039, 0.4266], ["O", "2i", 0.0783, 0.3941, 0.7003], ["O", "2i", 0.2823, 0.1437, 0.4744], ["O", "2i", 0.2811, 0.0221, 0.7543], ["O", "2i", 0.4275, 0.3478, 0.4872], ["O", "2i", 0.4417, 0.0812, 0.1612], ["N", "2i", 0.0111, 0.7171, 0.6529], ["N", "2i", 0.1742, 0.4647, 0.3967], ["N", "2i", 0.1732, 0.9388, 0.7215], ["N", "2i", 0.1981, 0.6781, 0.0602], ["N", "2i", 0.2099, 0.4384, 0.7463], ["N", "2i", 0.206, 0.2078, 0.9947], ["N", "2i", 0.2718, 0.8339, 0.3743], ["N", "2i", 0.2809, 0.7853, 0.0895], ["N", "2i", 0.2875, 0.4882, 0.0972], ["N", "2i", 0.2969, 0.3091, 0.4548], ["N", "2i", 0.4278, 0.6682, 0.1468], ["N", "2i", 0.445, 0.8672, 0.8037]], "relaxed_in": "r²SCAN+rVV10", "starting_structure": "a measured one from the Crystallography Open Database"}, "ground_state": {"method": "r²SCAN+rVV10", "program": "dft", "energy_above_hull_meV_per_atom": 467, "magnetic_order": "none"}, "notes_on_the_results": {"notes": ["By Löwdin's projections, N2's p orbital along the axis of Vzz holds 0.98 electrons, and the two across it 1.47 each on average; N3's p orbital along the axis of Vzz holds 1.49 electrons, and the two across it 1.03 each on average; N5's p orbital along the axis of Vzz holds 0.85 electrons, and the two across it 1.39 each on average. These counts move charge from anions to cations, so they compare only between sites with like neighbours, and to about 0.03 electron. In our tests such counts followed large changes of a gradient, but not always those of about 10%.", "Where the asymmetry is near 1, Vzz's sign and axis say little.", "The remaining notes are on the crystal's structure and ground state.", "Its volume ends 6% smaller than in the measured structure from which it began. The calculation leaves out thermal and zero-point expansion."]}, "run_times": {"this_property": ["r²SCAN+rVV10 single point with electric field gradients (60 atoms, 80 k-points): 40 s on 16 vCPUs (Intel Xeon).", "r²SCAN+rVV10 single point (60 atoms, 80 k-points): 70 s on 16 vCPUs (Intel Xeon).", "Together these used 29 vCPU-minutes."]}}